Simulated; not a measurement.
{"formula": "SrMn2As2", "space_group": "P-3m1", "property": "sound speeds, the Debye temperature, and rough estimates of the thermal conductivity", "method": {"name": "Christoffel's equation for sound, starting from the crystal as relaxed in revPBE+D3", "program": "dft", "run_in": "revPBE+D3", "by_quantity": ["Debye temperature, longitudinal speed of sound, transverse speed of sound: revPBE+D3, from the elastic constants"], "in_general": "The elastic constants, from strained cells in the ground state's own method, give the speeds and the Debye temperature. Cahill's model gives the conductivity of a glass, and Slack's formula a rough one for the crystal, with no scattering calculated and the anharmonicity guessed from Poisson's ratio. In our test on 51 measured crystals, with r²SCAN's elastic constants, Slack's was typically off by a factor of 2.6, either way. The ground state's own program gives the stresses. Our own scripts fit the elastic constants to them, and apply the published formulas."}, "values": {"longitudinal_sound_speed_of_a_polycrystal_in_km/s": 4.3, "shear_sound_speed_of_a_polycrystal_in_km/s": 2.53, "Debye_mean_of_the_sound_speeds_in_km/s": 2.76, "highest_sound_speed_in_any_direction_in_km/s": 4.79, "lowest_sound_speed_in_any_direction_in_km/s": 2.01, "acoustic_impedance_of_a_polycrystal_in_MRayl": 23.2, "Debye_temperature_from_the_elastic_constants_in_K": 296, "least_lattice_thermal_conductivity_at_300_K_by_Cahill's_model_in_W/(m_K)": 0.64, "lattice_thermal_conductivity_at_300_K_by_Slack's_formula_in_W/(m_K)": null}, "structure": {"cell": {"a": 4.145, "c": 7.163}, "sites": [["Sr", "1a", 0, 0, 0], ["Mn", "2d", "1/3", "2/3", 0.3889], ["As", "2d", "1/3", "2/3", 0.7264]], "relaxed_in": "revPBE+D3", "starting_structure": "a calculated one from the Materials Project"}, "notes_on_the_results": {"notes": ["Sound, from the elastic constants by the DFT code's revPBE+D3: in a polycrystal 4.30 km/s lengthwise and 2.53 in shear, from a bulk modulus of 53.9 GPa, a shear modulus of 34.5 GPa and a density of 5.41 g/cm³. Its acoustic impedance is 23.2 MRayl.", "The three waves' speeds in km/s are 4.14, 3.10 and 2.01 along a; 4.55, 2.84 and 2.84 along c. Over all directions they range from 2.01 to 4.79.", "Debye temperature: 296 K, from a mean speed of 2.76 km/s, which is over the single crystal's directions and weights the slowest waves most.", "Cahill's model gives 0.64 W/(m K) at 300 K for the conductivity that its lattice would have as a glass, which is roughly the least that it could have.", "In revPBE+D3 it is a metal, whose electrons carry and scatter heat, so Slack's estimate is left out."]}, "run_times": {"this_calculation": ["revPBE+D3 relaxation in a fixed cell for the elastic constants, 5 runs (5 atoms, 2,560 k-points, spin-polarised): from 46 s (3 steps) to 5.6 min (4 steps) on 16 vCPUs, summing to 14 min."]}}